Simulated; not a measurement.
{"material": "amorphous SiO₂/largely crystalline HfO₂ with an oxide layer of 50% Ce and 50% Te", "family": "dipole layers between amorphous silica and largely crystalline hafnia", "design": {"dopant": "Ce", "codopant": "Te", "share": 50}, "added_cations_1e14_per_cm2": {"Ce": 3.63, "Te": 3.63}, "method": "Learned potentials made this structure. NEP89 quenched the two films, and PET-MAD relaxed them, and then, with every mass set to 25 u, melted the middle of the stack at 5000 K, held it at 3200 K for 4.5 ps, cooled it to 1400 K in 9 ps and then to 100 K, and relaxed it. r²SCAN at 500 eV (PAW, Γ point, dipole correction) then relaxed it for up to 12 steps, towards 0.12 eV/Å. Atoms tagged 0 stayed where the potentials put them, and those tagged 2 moved as one body. The undoped stacks' and crystalline oxides' values were calculated beforehand in the DFT code, with the same PAW files. A threshold shift is the vacuum step of a blank, which is the same stack with a layer of HfO₂, less this stack's.", "check_against_measurements": "This method missed its check: for six elements, differences between mean shifts were 0.32 V off, where 0.25 was allowed and predicting no change gives 0.44. That supports a large change's direction, and not its size. The other quantities are unchecked. No measured shift was compared for Ce. No measured shift was compared for Te.", "limits": "There is no silicon channel, gate metal or fixed charge, and the layer was put at the interface by hand. The potentials have no explicit long-range electrostatics. PET-MAD's energies favour large dipoles more than r²SCAN's do, so it probably exaggerates differences between layers. The slab's free faces can set its gap. The melt's height is fixed by an assumed volume for each oxide, which the added thickness mostly repeats.", "note": "This is one small glass. Its step scatters from glass to glass by 0.6 to 1.2 V, depending on the layer, so only the mean of many is a prediction. A state's shares are as the DFT code divides it among the atoms, and another division would give other shares.", "zero_of_the_shifts": "The blank only adds HfO₂ to HfO₂, which should shift nothing, yet its vacuum step lies 0.26 ± 0.05 V from that of the stack with no layer, for an unknown cause. So the zero of these shifts is unsure by about that much, and those from the blank were mostly more negative than the measured ones.", "threshold_shift_of_all_cells_V": {"mean": -0.607, "standard_error": 0.07, "cells": 121, "mean_from_the_stack_with_no_layer": -0.352}, "r2SCAN": {"vacuum_step_hafnia_less_silica_eV": -1.113, "slab_gap_eV": 1.167, "highest_filled_state_shares": {"O": 0.91, "Si": 0.0, "Hf": 0.04, "Te": 0.04, "Ce": 0.01}, "lowest_empty_state_shares": {"O": 0.04, "Si": 0.0, "Hf": 0.0, "Te": 0.0, "Ce": 0.96}, "threshold_shift_V": -0.815, "largest_force_left_eV_per_angstrom": 0.112, "dopants": {"Ce": {"effective_coordination_number": 4.35, "oxygen_bond_angstrom": 2.191, "share_of_its_oxygens_on_Si": 0.29, "share_of_its_oxygens_on_Hf": 0.53}, "Te": {"effective_coordination_number": 3.81, "oxygen_bond_angstrom": 1.976, "share_of_its_oxygens_on_Si": 0.0, "share_of_its_oxygens_on_Hf": 0.81}}, "Si_O_Si_bridges": 43, "oxygens_on_one_Si": 10, "O_O_bonds": 0}, "structure_from_the_learned_potentials": {"cell_angstrom": [10.5, 10.5, 30.0], "elements": "O O O O Si O O Si Si Si O O Si O O O O Si Si O O O O O Si Si O Si O O O O O Si Si Si O Si Si Si Si O O O O O O Si O O O O O O O O O O Si Si Si O O Si O O Si O O O Si O O O O O Hf O O Hf O O O O Hf O O O O O O O Hf O Hf O Hf O O Hf O O Hf Hf Hf Hf O Hf Hf O O Hf O O Hf O O O O O O Hf Hf O Hf O O O O O Hf Hf Hf O O Hf O Hf O O Hf O O O O Te O O O Ce O O Ce Te Te O O O O Te O Ce O O O O Ce O", "tags": "101101000001100010010001011001010111111110001101100101011110111010010001211112222122122111112211122211121112211212122121211121121212222212211222111111111111111111111111", "positions_angstrom": [[2.891, 6.981, 9.977], [8.428, 9.501, 7.577], [1.398, 2.586, 9.613], [4.06, 6.427, 14.918], [6.46, 1.243, 6.1], [7.898, 6.387, 11.302], [7.334, 5.438, 5.817], [0.918, 10.482, 6.615], [5.293, 10.36, 8.345], [8.407, 6.592, 6.276], [3.147, 2.494, 6.184], [9.524, 4.759, 12.567], [6.913, 7.657, 11.009], [2.041, 4.934, 6.154], [6.105, 4.55, 8.067], [6.341, 0.931, 7.693], [4.808, 10.433, 9.948], [0.314, 2.493, 8.427], [7.405, 8.448, 8.272], [2.18, 9.824, 10.075], [0.814, 1.424, 7.337], [8.409, 8.034, 5.445], [5.873, 8.886, 7.884], [4.557, 4.99, 10.409], [0.693, 5.272, 7.021], [3.44, 10.411, 10.928], [6.109, 2.35, 12.333], [3.574, 0.929, 6.229], [9.287, 2.164, 8.82], [5.518, 2.745, 9.768], [3.861, 0.274, 7.704], [3.848, 9.586, 12.273], [2.281, 0.068, 5.717], [0.763, 9.408, 9.425], [5.811, 3.519, 13.434], [0.636, 4.876, 12.307], [4.421, 8.518, 16.562], [1.325, 6.63, 9.777], [9.26, 1.192, 10.175], [8.022, 4.91, 11.954], [3.515, 9.854, 16.934], [7.872, 6.982, 7.768], [10.147, 10.115, 5.666], [5.003, 0.852, 5.43], [6.675, 8.315, 12.471], [0.418, 7.943, 9.989], [0.218, 3.897, 7.686], [6.72, 2.487, 10.841], [2.721, 1.32, 11.447], [9.927, 5.966, 6.25], [1.153, 6.205, 8.249], [5.508, 7.323, 10.284], [7.592, 0.254, 5.44], [2.178, 9.776, 16.033], [3.555, 4.084, 8.194], [7.695, 1.189, 10.598], [1.388, 5.581, 13.533], [7.727, 3.783, 10.829], [1.368, 2.188, 11.188], [6.264, 4.364, 6.435], [4.199, 6.521, 10.782], [9.958, 10.291, 9.784], [0.816, 5.546, 10.844], [4.898, 4.13, 9.108], [10.305, 1.673, 11.361], [6.743, 2.852, 5.986], [3.355, 4.049, 6.568], [1.414, 3.439, 12.205], [0.94, 9.397, 7.819], [4.732, 4.597, 5.88], [8.635, 9.6, 5.968], [7.631, 8.568, 9.878], [4.624, 9.548, 22.754], [8.585, 2.227, 18.64], [8.604, 8.129, 20.982], [0.222, 5.8, 19.662], [2.886, 4.65, 14.504], [7.393, 0.802, 24.514], [2.095, 9.546, 22.548], [0.853, 2.548, 24.136], [7.392, 7.804, 24.525], [0.556, 1.523, 17.177], [7.392, 4.297, 24.52], [4.949, 4.302, 24.562], [2.044, 2.458, 20.42], [4.949, 7.796, 24.565], [4.628, 2.55, 22.749], [6.07, 7.911, 20.098], [5.797, 2.565, 18.403], [8.574, 9.458, 18.842], [6.14, 10.039, 18.463], [0.828, 7.936, 20.684], [6.098, 2.549, 24.143], [9.871, 9.548, 22.757], [1.744, 3.268, 17.197], [3.281, 7.874, 20.943], [4.607, 0.982, 18.958], [4.951, 0.801, 24.565], [7.344, 6.057, 22.565], [6.096, 9.548, 24.146], [0.581, 9.149, 18.496], [1.925, 7.059, 16.694], [9.769, 7.667, 19.459], [0.848, 6.049, 24.139], [10.0, 0.539, 18.613], [2.086, 9.476, 20.311], [8.536, 0.878, 20.851], [3.51, 7.799, 23.034], [6.092, 6.05, 24.146], [3.241, 9.792, 18.591], [8.124, 6.133, 19.301], [8.757, 7.8, 23.047], [2.881, 4.28, 20.924], [7.342, 9.55, 22.561], [9.522, 4.348, 18.923], [4.627, 6.051, 22.746], [10.205, 4.302, 24.567], [8.16, 4.606, 17.167], [2.146, 7.802, 24.512], [5.992, 0.806, 20.584], [9.873, 6.052, 22.753], [2.121, 6.189, 20.456], [7.193, 9.588, 20.385], [0.792, 0.664, 20.147], [3.513, 4.3, 23.031], [9.663, 7.128, 17.333], [8.835, 2.189, 15.613], [2.099, 2.551, 22.548], [3.317, 0.778, 20.808], [2.146, 4.296, 24.505], [3.758, 6.473, 17.042], [3.515, 0.799, 23.031], [8.761, 4.301, 23.046], [10.206, 0.8, 24.565], [9.875, 2.552, 22.753], [0.851, 9.546, 24.138], [0.198, 4.591, 17.163], [8.763, 0.8, 23.043], [2.146, 0.797, 24.502], [6.895, 4.731, 13.116], [0.668, 8.487, 16.455], [2.097, 6.055, 22.552], [10.204, 7.797, 24.569], [7.348, 2.555, 22.559], [9.592, 10.129, 16.416], [7.367, 2.407, 20.45], [9.153, 0.119, 13.814], [4.393, 0.696, 16.869], [3.33, 6.128, 18.936], [6.996, 2.528, 16.724], [10.269, 7.969, 14.73], [3.302, 4.554, 16.57], [8.429, 8.703, 14.009], [9.254, 5.736, 16.022], [10.259, 1.039, 15.208], [4.269, 3.932, 13.346], [8.735, 3.892, 20.811], [6.599, 9.297, 15.099], [7.785, 7.023, 15.58], [6.254, 6.115, 19.666], [5.831, 6.499, 17.827], [6.786, 8.584, 17.069], [4.038, 6.73, 12.355], [3.042, 2.362, 18.668], [0.638, 3.194, 19.237], [1.759, 3.119, 15.227], [4.611, 8.199, 13.759], [6.084, 3.052, 14.954]]}, "structure_after_r2SCAN": {"cell_angstrom": [10.5, 10.5, 30.0], "elements": "O O O O Si O O Si Si Si O O Si O O O O Si Si O O O O O Si Si O Si O O O O O Si Si Si O Si Si Si Si O O O O O O Si O O O O O O O O O O Si Si Si O O Si O O Si O O O Si O O O O O Hf O O Hf O O O O Hf O O O O O O O Hf O Hf O Hf O O Hf O O Hf Hf Hf Hf O Hf Hf O O Hf O O Hf O O O O O O Hf Hf O Hf O O O O O Hf Hf Hf O O Hf O Hf O O Hf O O O O Te O O O Ce O O Ce Te Te O O O O Te O Ce O O O O Ce O", "tags": "101101000001100010010001011001010111111110001101100101011110111010010001211112222122122111112211122211121112211212122121211121121212222212211222111111111111111111111111", "positions_angstrom": [[2.847, 6.945, 10.05], [8.428, 9.501, 7.577], [1.387, 2.616, 9.615], [3.951, 6.75, 14.917], [6.46, 1.243, 6.1], [7.788, 6.383, 11.322], [7.334, 5.438, 5.817], [0.918, 10.482, 6.615], [5.293, 10.36, 8.345], [8.407, 6.592, 6.276], [3.147, 2.494, 6.184], [9.459, 4.787, 12.581], [6.879, 7.689, 11.0], [2.041, 4.934, 6.154], [6.105, 4.55, 8.067], [6.341, 0.931, 7.693], [4.799, 10.469, 9.942], [0.314, 2.493, 8.427], [7.405, 8.448, 8.272], [2.15, 9.885, 10.056], [0.814, 1.424, 7.337], [8.409, 8.034, 5.445], [5.873, 8.886, 7.884], [4.595, 5.012, 10.41], [0.693, 5.272, 7.021], [3.41, 10.489, 10.88], [5.985, 2.366, 12.294], [3.574, 0.929, 6.229], [9.287, 2.164, 8.82], [5.494, 2.732, 9.744], [3.861, 0.274, 7.704], [3.783, 9.654, 12.226], [2.281, 0.068, 5.717], [0.741, 9.425, 9.42], [5.698, 3.536, 13.394], [0.557, 4.924, 12.27], [4.267, 8.957, 16.508], [1.287, 6.626, 9.778], [9.244, 1.206, 10.174], [7.956, 4.916, 11.974], [3.361, 10.305, 16.863], [7.872, 6.982, 7.768], [10.147, 10.115, 5.666], [5.003, 0.852, 5.43], [6.662, 8.441, 12.424], [0.416, 7.962, 10.0], [0.218, 3.897, 7.686], [6.68, 2.49, 10.835], [2.711, 1.388, 11.438], [9.927, 5.966, 6.25], [1.153, 6.205, 8.249], [5.468, 7.387, 10.273], [7.592, 0.254, 5.44], [2.021, 10.248, 15.968], [3.555, 4.084, 8.194], [7.677, 1.202, 10.609], [1.326, 5.751, 13.412], [7.679, 3.785, 10.849], [1.345, 2.241, 11.191], [6.264, 4.364, 6.435], [4.201, 6.534, 10.801], [9.928, 10.289, 9.803], [0.693, 5.525, 10.778], [4.898, 4.13, 9.108], [10.294, 1.69, 11.351], [6.743, 2.852, 5.986], [3.355, 4.049, 6.568], [1.351, 3.494, 12.208], [0.94, 9.397, 7.819], [4.732, 4.597, 5.88], [8.635, 9.6, 5.968], [7.638, 8.569, 9.875], [4.458, 10.069, 22.67], [8.398, 2.732, 18.57], [8.433, 8.64, 20.896], [0.104, 6.314, 19.545], [2.835, 4.931, 14.453], [7.227, 1.322, 24.43], [1.929, 10.067, 22.464], [0.687, 3.069, 24.052], [7.227, 8.325, 24.442], [0.372, 1.974, 17.125], [7.227, 4.818, 24.436], [4.784, 4.823, 24.479], [1.877, 2.962, 20.354], [4.784, 8.317, 24.481], [4.463, 3.071, 22.665], [5.927, 8.464, 19.85], [5.632, 3.062, 18.289], [8.415, 9.945, 18.762], [6.034, 10.592, 18.313], [0.673, 8.44, 20.611], [5.932, 3.07, 24.059], [9.706, 10.068, 22.673], [1.562, 3.718, 17.142], [3.131, 8.394, 20.854], [4.436, 1.498, 18.848], [4.785, 1.321, 24.481], [7.178, 6.578, 22.481], [5.931, 10.069, 24.062], [0.415, 9.67, 18.437], [1.768, 7.579, 16.743], [9.619, 8.181, 19.392], [0.682, 6.57, 24.055], [9.833, 1.041, 18.588], [1.933, 9.987, 20.244], [8.375, 1.398, 20.754], [3.344, 8.319, 22.95], [5.927, 6.57, 24.062], [3.096, 10.264, 18.521], [7.961, 6.652, 19.206], [8.591, 8.321, 22.963], [2.71, 4.787, 20.842], [7.177, 10.071, 22.477], [9.385, 4.883, 18.848], [4.461, 6.571, 22.662], [10.039, 4.823, 24.483], [8.001, 5.115, 17.072], [1.98, 8.322, 24.428], [5.836, 1.315, 20.466], [9.707, 6.573, 22.669], [1.987, 6.702, 20.384], [7.041, 10.105, 20.303], [0.632, 1.168, 20.096], [3.347, 4.82, 22.947], [9.498, 7.624, 17.242], [8.77, 2.756, 15.505], [1.934, 3.072, 22.464], [3.16, 1.294, 20.723], [1.98, 4.816, 24.421], [3.577, 6.915, 17.018], [3.349, 1.32, 22.947], [8.595, 4.821, 22.962], [10.04, 1.321, 24.482], [9.71, 3.073, 22.669], [0.686, 10.067, 24.054], [0.035, 5.066, 17.072], [8.597, 1.32, 22.959], [1.98, 1.317, 24.418], [6.839, 4.708, 13.142], [0.511, 8.998, 16.41], [1.931, 6.576, 22.468], [10.038, 8.318, 24.486], [7.182, 3.075, 22.475], [9.383, 10.619, 16.337], [7.196, 2.931, 20.374], [8.95, 0.63, 13.767], [4.208, 1.161, 16.788], [3.302, 6.597, 18.933], [6.93, 3.037, 16.677], [10.159, 8.479, 14.659], [3.093, 5.008, 16.548], [8.32, 9.191, 13.916], [9.104, 6.231, 15.94], [10.103, 1.512, 15.142], [4.198, 4.091, 13.335], [8.561, 4.402, 20.718], [6.422, 9.665, 14.985], [7.627, 7.476, 15.471], [6.091, 6.639, 19.547], [5.697, 6.943, 17.699], [6.611, 9.06, 17.006], [4.107, 6.782, 12.379], [2.864, 2.858, 18.596], [0.45, 3.677, 19.18], [1.668, 3.471, 15.189], [4.627, 8.381, 13.7], [5.889, 2.99, 14.896]]}, "run_times": ["melt and quench of 2 cells with the learned potential PET-MAD, 64 runs (168 atoms): 3,313 to 7,117 s each on 4 vCPUs (AMD EPYC).", "r²SCAN relaxation, 127 runs (168 atoms): 425 to 18,325 s each on 16 vCPUs (AMD EPYC, Intel Xeon).", "HSE06 single point, 4 runs (168 atoms): 764 to 3,109 s each on 16 vCPUs (AMD EPYC, Intel Xeon)."]}